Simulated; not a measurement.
{"formula": "Hf5BN4", "space_group": "I4/m", "property": "phonon spectrum", "method": {"name": "harmonic phonons by finite displacements in r²SCAN", "program": "The DFT code for the forces and phonopy 4.13 for the interpolation, with our own scripts for the force constants and sums", "known_error": "In our tests on crystals that r²SCAN makes metals without moments, the entropy at 298 K was typically 2% from the measured one and at worst 13% too low (13 crystals), the highest optical frequency at Γ, without any longitudinal shift, typically 4% and at worst 14% (14), and the zone's boundary wasn't tested."}, "notes": ["The force constants are from frozen waves at 4 distinct wavevectors, on a superlattice that is at least 9 Å across.", "The electrons are smeared by 0.15 eV, which weakens any anomaly that comes from the Fermi surface.", "On a superlattice under 10 Å across the displacements may be off by 5% or more, since it has few of the long waves on which they rest.", "The sums over the modes are given whether or not the crystal survives to each temperature, and leave out anharmonicity, thermal expansion and the electrons' part.", "The k-points can move a metal's low modes far: in our tests a denser mesh raised one by half in one metal, and made a large imaginary one real in another.", "An instability that the Fermi surface causes between the calculated wavevectors could be missed, as could a weak one to a uniform strain.", "The Debye temperature is that of a Debye spectrum with the same mean frequency, and can lie far from the usual one, which rests on the sound waves.", "The dispersion's lines are in the reciprocal axes of the conventional cell, and run from Γ up to the wave that doubles the primitive cell. A point with * is interpolated, which is least sure for the lowest branches, and can make a real mode imaginary. On a superlattice under 10 Å across, a low mode with * can be off by half or more, as one was in our test of HfVGe.", "Wavevectors q are in the reciprocal axes of the conventional cell. After ≡ comes the shortest equivalent one.", "The values leave out spin–orbit coupling."], "structure": {"cell": {"a": 7.263, "c": 4.564}, "sites": [["Hf", "2a", 0, 0, 0], ["Hf", "8h", 0.2006, 0.4024, 0], ["B", "2b", 0, 0, 0.5], ["N", "8h", 0.1017, 0.6976, 0]], "relaxed_in": "r²SCAN", "starting_structure": "a calculated one from the Alexandria database"}, "values": {"has_imaginary_modes": false, "highest_frequency_cm-1": 688, "optical_frequencies_at_gamma_cm-1": [123, 123, 125, 155, 155, 157, 159, 162, 170, 170, 175, 180, 452, 461, 461, 463, 463, 469, 469, 484, 490, 490, 504, 509, 674, 674, 683], "frequencies_at_zone_boundary_cm-1": {"q = (1/2, 1/2, 0)": [88, 95, 102, 103, 129, 132, 143, 150, 151, 154, 162, 162, 166, 169, 177, 441, 441, 454, 462, 469, 473, 477, 477, 490, 491, 494, 500, 653, 665, 681], "q = (1/2, 0, 1/2)": [96, 96, 106, 115, 116, 125, 132, 149, 152, 153, 159, 173, 175, 187, 198, 444, 462, 465, 466, 484, 489, 491, 496, 500, 502, 511, 515, 666, 681, 688], "q = (0, 0, 1) ≡ (1, 0, 0)": [98, 108, 108, 129, 129, 132, 134, 138, 144, 144, 158, 158, 161, 162, 180, 431, 448, 449, 449, 452, 460, 460, 475, 478, 485, 485, 487, 650, 650, 670]}, "dispersion_cm-1": {"(ζ, 0, 0)": {"ζ = 0": [0, 0, 0, 123, 123, 125, 155, 155, 157, 159, 162, 170, 170, 175, 180, 452, 461, 461, 463, 463, 469, 469, 484, 490, 490, 504, 509, 674, 674, 683], "ζ = 1/2*": [69, 72, 102, 114, 134, 138, 142, 147, 152, 154, 158, 164, 168, 172, 172, 444, 444, 457, 457, 461, 467, 468, 472, 482, 483, 506, 507, 656, 666, 679], "ζ = 1": [98, 108, 108, 129, 129, 132, 134, 138, 144, 144, 158, 158, 161, 162, 180, 431, 448, 449, 449, 452, 460, 460, 475, 478, 485, 485, 487, 650, 650, 670]}, "(ζ, ζ, 0)": {"ζ = 0": [0, 0, 0, 123, 123, 125, 155, 155, 157, 159, 162, 170, 170, 175, 180, 452, 461, 461, 463, 463, 469, 469, 484, 490, 490, 504, 509, 674, 674, 683], "ζ = 1/4*": [51, 54, 88, 109, 128, 139, 140, 152, 156, 161, 164, 165, 169, 169, 176, 447, 450, 458, 461, 464, 470, 472, 477, 484, 491, 501, 515, 664, 670, 682], "ζ = 1/2": [88, 95, 102, 103, 129, 132, 143, 150, 151, 154, 162, 162, 166, 169, 177, 441, 441, 454, 462, 469, 473, 477, 477, 490, 491, 494, 500, 653, 665, 681]}, "(0, 0, ζ)": {"ζ = 0": [0, 0, 0, 123, 123, 125, 155, 155, 157, 159, 162, 170, 170, 175, 180, 452, 461, 461, 463, 463, 469, 469, 484, 490, 490, 504, 509, 674, 674, 683], "ζ = 1/2*": [102, 102, 107, 112, 112, 119, 123, 136, 136, 161, 168, 179, 183, 183, 196, 451, 451, 458, 471, 476, 490, 490, 490, 501, 501, 502, 525, 673, 682, 682], "ζ = 1": [98, 108, 108, 129, 129, 132, 134, 138, 144, 144, 158, 158, 161, 162, 180, 431, 448, 449, 449, 452, 460, 460, 475, 478, 485, 485, 487, 650, 650, 670]}}, "density_of_states": {"bin_width_cm-1": 40, "percent_of_modes": [0, 2, 12, 20, 16, 0, 0, 0, 0, 0, 0, 21, 19, 0, 0, 0, 8, 2]}, "mean_frequency_cm-1": 329, "mean_frequency_by_element_cm-1": {"Hf": 143, "B": 661, "N": 477}, "debye_temperature_of_the_mean_frequency_K": 630, "widest_gap_cm-1": 233, "branch_groups": [{"branches": 15, "range_cm-1": [0, 198], "kinetic_energy_percent": {"Hf": 99}}, {"branches": 12, "range_cm-1": [431, 525], "kinetic_energy_percent": {"N": 99}}, {"branches": 3, "range_cm-1": [650, 688], "kinetic_energy_percent": {"B": 96}}], "zero_point_energy_meV_per_atom": 61.1, "vibrational_free_energy_meV_per_atom": {"50 K": 61, "100 K": 59, "200 K": 48, "298 K": 29, "600 K": -66, "1000 K": -248}, "vibrational_entropy_J_per_K_mol_atoms": {"50 K": 1.5, "100 K": 6.2, "200 K": 14.9, "298 K": 22.0, "600 K": 37.3, "1000 K": 49.5}, "isochoric_heat_capacity_J_per_K_mol_atoms": {"50 K": 4.0, "100 K": 9.5, "200 K": 15.9, "298 K": 19.6, "600 K": 23.3, "1000 K": 24.3}, "isochoric_specific_heat_at_298_K_J_per_g_K": 0.204, "mean_on_site_force_constant_N_per_m": {"Hf": 240, "B": 281, "N": 189}, "rms_displacement_along_one_axis_at_298_K_Å": {"Hf": 0.052, "B": 0.058, "N": 0.061}, "rms_displacement_along_one_axis_at_0_K_Å": {"Hf": 0.027, "B": 0.05, "N": 0.051}, "rms_displacement_by_axis_at_298_K_Å": {"Hf": {"c": 0.052, "perpendicular to c": 0.052}, "B": {"c": 0.057, "perpendicular to c": 0.058}, "N": {"c": 0.061, "perpendicular to c": 0.061}}}, "ground_state": {"method": "r²SCAN", "program": "dft", "energy_above_hull_meV_per_atom": 0, "magnetic_order": "none"}, "notes_on_the_results": {"notes": ["The zone's boundary is listed only where a wave doubles the cell. The softest mode there has 98% of its kinetic energy on Hf, and moves the atoms mostly perpendicular to c. Hf moves furthest."]}, "run_times": {"this_property": ["r²SCAN single point, 46 runs: from 19 s (10 atoms, 504 k-points) to 1.7 min (20 atoms, 252 k-points) on 16 vCPUs, summing to 38 min.", "phonopy, phonon spectrum and thermal properties from given force constants (10 atoms): 2 s on 4 vCPUs (Intel Xeon).", "phonopy, phonon density of states from given force constants (10 atoms): 1 s on 4 vCPUs (Intel Xeon).", "phonopy, phonon dispersion from given force constants (10 atoms): 1 s on 4 vCPUs (Intel Xeon).", "Together these used 10 vCPU-hours."]}}